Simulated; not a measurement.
{"formula": "TaC2H6SeCl5", "space_group": "Cmc2_1", "property": "band gap", "method": {"name": "HSE06, without phonons or spin–orbit coupling, but for the values that name the coupling", "program": "dft", "known_error": ""}, "notes": ["The change that spin–orbit coupling makes to the gap is from HSE06 made self-consistent with it."], "structure": {"cell": {"a": 7.995, "b": 11.837, "c": 10.759}, "sites": [["Ta", "4a", 0, 0.2072, 0], ["C", "8b", 0.1803, 0.4459, 0.1929], ["H", "8b", 0.1723, 0.4709, 0.7352], ["H", "8b", 0.1639, 0.3788, 0.261], ["H", "8b", 0.2023, 0.0639, 0.6433], ["Se", "4a", 0, 0.4359, 0.0716], ["Cl", "4a", 0, 0.0193, 0.9454], ["Cl", "4a", 0, 0.1736, 0.2131], ["Cl", "4a", 0, 0.277, 0.7966], ["Cl", "8b", 0.2115, 0.269, 0.5032]], "relaxed_in": "r²SCAN+rVV10", "starting_structure": "a calculated one from the Materials Project"}, "values": {"band_gap_eV": 3.23, "gap_type": "direct", "valence_top_at": "Γ", "conduction_bottom_at": "Γ", "least_direct_gap_eV": 3.23, "band_gap_with_spin_orbit_eV": 3.14, "least_direct_gap_with_spin_orbit_eV": 3.14}, "ground_state": {"method": "r²SCAN+rVV10", "program": "dft", "energy_above_hull_meV_per_atom": 19, "band_gap_eV": 2.49, "band_gap_with_spin_orbit_eV": 2.39, "magnetic_order": "none"}, "run_times": {"this_property": ["HSE06 single point with band energies (30 atoms, 24 k-points, bands at 2 k-points): 27 s on 32 vCPUs (AMD EPYC).", "HSE06 single point with band energies (30 atoms, 16 k-points, bands at 1 k-point): 26 s on 16 vCPUs (AMD EPYC).", "HSE06+SOC single point with band energies (30 atoms, 16 k-points, bands at 1 k-point): 1.9 min on 32 vCPUs (AMD EPYC).", "Together these used 81 vCPU-minutes."]}}